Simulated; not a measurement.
{"material": "amorphous Ge₃₃As₉Te₅₈", "nominal_atomic_percent": {"As": 9.0, "Ge": 33.0, "Te": 58.0}, "how_its_cells_were_made": "A learned potential (a NEP) cooled 6 melts of about 99 atoms (starting temperature 1200 K) at 0.7 K/ps, under 0.3 GPa, and another, PET-MAD, annealed them. VASP, in r²SCAN+rVV10 without spin, then relaxed each glass's atoms and volume at 0 K. The melts were cooled under a load, which was chosen to bring six trial glasses near their measured densities. So fast a quench leaves more disorder than a real glass has, and the composition may really crystallise or unmix.", "cell": "Number 4 of 6. One cell's values scatter about the glass's.", "atoms_in_the_cell": {"As": 10, "Ge": 33, "Te": 59}, "structure": {"method": "A learned potential's quench, last relaxed in r²SCAN+rVV10 by our DFT code.", "cubic_cell_side_angstrom": 14.965, "positions_angstrom": {"As": [[14.2, 13.81, 12.64], [8.52, 0.88, 11.31], [4.53, 0.22, 14.2], [1.55, 11.23, 11.61], [1.12, 4.68, 0.46], [9.09, 7.76, 0.91], [10.11, 0.52, 1.82], [1.8, 13.7, 6.75], [8.31, 3.19, 7.82], [3.72, 8.43, 4.01]], "Ge": [[6.13, 0.83, 1.12], [7.12, 6.68, 11.75], [13.86, 0.99, 0.51], [5.63, 3.63, 13.26], [14.76, 7.49, 9.24], [14.54, 9.06, 2.12], [14.81, 10.55, 5.45], [10.41, 7.68, 3.21], [3.43, 11.39, 13.23], [11.98, 14.09, 11.41], [8.73, 12.03, 10.09], [4.25, 13.37, 7.17], [13.28, 7.83, 13.08], [7.44, 5.72, 5.2], [10.94, 5.42, 6.37], [14.04, 13.13, 2.86], [7.94, 3.08, 10.28], [6.29, 11.34, 9.94], [11.76, 11.66, 7.13], [4.8, 9.41, 10.67], [13.63, 5.15, 0.81], [2.94, 14.24, 0.89], [6.79, 9.93, 14.43], [7.44, 13.82, 3.82], [4.46, 1.33, 4.23], [10.59, 14.42, 5.33], [3.3, 5.4, 6.55], [10.54, 0.16, 7.71], [3.57, 6.24, 2.93], [14.0, 7.15, 6.81], [7.14, 7.67, 2.38], [10.66, 9.92, 13.28], [14.48, 4.04, 8.42]], "Te": [[12.06, 5.61, 13.8], [0.78, 8.17, 5.07], [10.96, 2.75, 7.69], [1.12, 0.89, 1.92], [13.26, 9.88, 14.7], [4.46, 11.0, 6.23], [4.98, 7.39, 6.1], [1.96, 1.08, 5.57], [0.84, 7.47, 12.52], [8.2, 13.93, 0.91], [11.6, 8.05, 6.3], [5.21, 9.39, 2.01], [4.43, 13.81, 2.98], [1.76, 5.45, 8.8], [2.15, 7.03, 0.87], [2.01, 4.7, 4.35], [13.16, 6.8, 2.76], [14.13, 10.64, 7.94], [5.37, 7.03, 9.79], [8.1, 9.08, 12.14], [5.88, 12.4, 13.5], [11.99, 8.82, 11.07], [2.7, 2.07, 8.06], [1.18, 4.78, 12.78], [9.08, 10.4, 1.03], [13.82, 4.58, 5.94], [11.04, 1.55, 11.65], [4.79, 13.49, 9.75], [5.98, 5.26, 2.45], [5.96, 0.12, 6.16], [8.29, 14.36, 8.82], [4.11, 8.88, 13.14], [5.04, 3.52, 6.93], [12.99, 5.52, 9.89], [12.81, 10.75, 3.7], [7.98, 8.36, 4.79], [12.43, 13.76, 0.61], [13.08, 14.86, 4.73], [9.96, 5.05, 3.83], [2.56, 10.12, 9.47], [9.97, 2.77, 0.42], [1.69, 12.24, 4.56], [14.85, 1.56, 8.96], [14.42, 1.45, 12.96], [8.89, 1.22, 4.25], [12.71, 2.9, 1.96], [9.99, 12.62, 12.41], [6.11, 6.04, 14.06], [8.52, 5.79, 7.78], [7.61, 1.97, 13.94], [5.36, 3.32, 10.66], [1.78, 12.01, 0.22], [1.15, 13.71, 10.83], [12.5, 13.77, 8.78], [3.65, 2.71, 14.66], [10.06, 10.24, 8.69], [9.16, 5.06, 11.45], [6.92, 10.62, 7.49], [9.48, 12.22, 4.67]]}}, "density": {"method": "The volume that VASP's r²SCAN+rVV10 gave after the learned potential's quench.", "known_error": "It was about 4% under the measured density in 32 chalcogenide glasses and films.", "g_per_cm3": 5.29}, "thermal_conductivity": {"method": "Calculated by the harmonic theory of Allen and Feldman, in r²SCAN+rVV10 without spin, by our plane-wave PAW DFT code. That relaxed the cell's atoms again at its volume, to 0.003 eV/Å, and found its force constants by perturbation theory, at 300 eV and Γ. They were interpolated to 4×4×4 wavevectors, with the long-ranged forces of the Born charges. A mode's diffusivity sums its couplings to the others by the heat flux, and we gave that sum's delta function a Gaussian's standard deviation of 0.3 meV, which is four spacings of the lower half of the modes. The modes have Bose–Einstein statistics, and the structure is frozen at every temperature. Anharmonicity, the long free paths of sound waves, any electrons' heat and a film's interfaces are left out.", "known_error": "It usually reads low, and it failed its check on changes. For about 35 chalcogenide glasses and films at room temperature, it gave a median of about 0.75 of the measured value, and 0.6 to 1.15 for eight in ten. Most bulk selenides read about 0.7, as did Ge₂Sb₂Te₅, the best-measured film, while one laboratory's films and two Te-rich glasses mostly read high. It followed the changes among bulk Ge–Ga–Se glasses, but among like tellurides it did worse than assuming none. Other temperatures are unchecked, and many such glasses soften or crystallise below 600 K.", "at_300_k_w_per_m_k": 0.141, "along_x_y_and_z_at_300_k_w_per_m_k": [0.152, 0.136, 0.134], "by_temperature_w_per_m_k": {"100 K": 0.131, "150 K": 0.137, "200 K": 0.139, "250 K": 0.14, "300 K": 0.141, "400 K": 0.141, "500 K": 0.141, "600 K": 0.142}}, "dielectric_response": {"method": "Perturbation theory in r²SCAN+rVV10 by our DFT code, on one shifted k-point, with the ions' part from the harmonic modes at Γ. One soft mode can dominate that part in a cell.", "known_error": "These weren't checked against measurements, and defect levels in a quenched cell's gap can inflate them. In 99 chalcogenide cells the electronic constant was a median 6% above that of a method in VASP, and the static one 9%. In this cell, the program warned that the k-points may be too few for this response.", "electronic_dielectric_constant": 18.3, "static_dielectric_constant": 33.3, "mean_born_charges_e": {"As": 0.57, "Ge": 2.14, "Te": -1.29}}, "run_times": ["r²SCAN+rVV10 relaxation, perturbation theory with a field and Allen–Feldman sums in our DFT code (102 atoms): 3,110 s on 16 vCPUs (AMD EPYC)."]}